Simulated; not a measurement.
{"formula": "Pd8PtGe2", "space_group": "C2/m", "property": "relaxed structure and formation energy", "method": {"name": "r²SCAN", "program": "dft", "known_error": "On alloys and other crystals with few anions or none in our tests, it missed measured formation enthalpies by 0.05 eV per atom and volumes by 1.5% on average. Its competing phases and elements may have used any of our builds. Put on one zero, their energies agreed within 0.13 meV per atom in nine of ten, but about one magnetic run in fifty ended in another state."}, "notes": ["A learned potential took the relaxation's first steps, and DFT finished it. No distortion of lower symmetry was looked for, except any that an order of spins or orbitals brings, so the crystal may be unstable against one.", "The values with spin–orbit coupling rest on a further run, with no atom moved. All the others leave it out.", "The hull is built from a list of measured and predicted phases of these elements, in the same method. Most of those were relaxed by a learned potential and then loosely by DFT, which in a few left the potential's cell as it was.", "In our tests the cohesive energies of 22 transition metals missed by 0.4 eV per atom on average, and a compound carries its elements' errors in proportion.", "The states at the Fermi level are averaged over about 0.1 eV.", "A label such as Pd1 counts that element's sites, in the structure's order.", "The formation energy is relative to fcc Pd (ferromagnetic in r²SCAN, unlike the real metal; the moments lower that metal by about 10 meV per Pd atom), fcc Pt and diamond Ge.", "Our list of phases has no other structure of this formula, so none was compared."], "values": {"formation_energy_eV_per_atom": -0.296, "energy_above_hull_meV_per_atom": 35, "cohesive_energy_eV_per_atom": 4.5, "band_gap_eV": 0.0, "states_at_fermi_level_per_eV_per_atom": 0.53, "unenhanced_sommerfeld_coefficient_mJ_per_K2_per_mol_of_atoms": 1.25, "density_g_per_cm3": 11.98, "volume_Å3_per_atom": 15.01, "magnetic_order": "none", "formation_energy_with_spin_orbit_eV_per_atom": -0.294, "band_gap_with_spin_orbit_eV": 0.0, "states_at_fermi_level_with_spin_orbit_per_eV_per_atom": 0.52, "dimensions_of_bonding": 3, "is_polar": false, "nearest_neighbours_Å": {"Pd–Ge": 2.43, "Pd–Pt": 2.65}, "neighbours": {"Pd1": "3 Ge (2 at 2.50 and 1 at 3.22 Å), 9 Pd at 2.75 to 3.05 Å and 1 Pt at 2.78 Å", "Pd2": "3 Ge (1 at 2.43 and 2 at 2.73 Å), 1 Pt at 2.65 Å and 8 Pd at 2.73 to 2.87 Å [cuboctahedron]", "Pd3": "3 Ge (1 at 2.58 and 2 at 2.65 Å), 8 Pd at 2.81 to 3.05 Å and 2 Pt at 3.00 Å", "Pd4": "1 Ge at 2.50 Å, 9 Pd at 2.73 to 3.02 Å and 2 Pt at 2.78 Å", "Pt": "12 Pd (2 at 2.65, 6 at 2.78 and 4 at 3.00 Å) [cuboctahedron]", "Ge": "10 Pd (9 at 2.43 to 2.73 and 1 at 3.22 Å)"}, "shortest_distances_of_other_pairs_Å": {"Ge–Ge": 3.62, "Pt–Ge": 3.87}, "lowest_mixture_of_other_formulas": [{"formula": "Pd3Ge", "space_group": "Pnma", "share_of_atoms": 0.545, "formation_energy_eV_per_atom": -0.439, "structure_is_by_analogy": true}, {"formula": "Pd5Ge", "space_group": "C2/m", "share_of_atoms": 0.273, "formation_energy_eV_per_atom": -0.31, "structure_is_from": "the Materials Project"}, {"formula": "PdPt", "space_group": "R-3m", "share_of_atoms": 0.182, "formation_energy_eV_per_atom": -0.04, "structure_is_from": "the Materials Project"}], "energy_above_that_mixture_meV_per_atom": 35}, "structure": {"cell": {"a": 13.974, "b": 4.01, "c": 6.406, "beta": 113.07}, "sites": [["Pd", "4i", 0.1013, 0, 0.4692], ["Pd", "4i", 0.1761, 0, 0.9347], ["Pd", "4i", 0.3343, 0, 0.7545], ["Pd", "4i", 0.4626, 0, 0.2585], ["Pt", "2a", 0, 0, 0], ["Ge", "4i", 0.299, 0, 0.3286]], "relaxed_in": "r²SCAN", "before_relaxation": {"source": "a calculated one from the Alexandria database", "space_group": "C2/m", "cell": {"a": 14.063, "b": 4.054, "c": 6.46, "beta": 113.02}, "sites": [["Pd", "4i", 0.1019, 0, 0.469], ["Pd", "4i", 0.1762, 0, 0.934], ["Pd", "4i", 0.3353, 0, 0.7579], ["Pd", "4i", 0.4626, 0, 0.2587], ["Pt", "2a", 0, 0, 0], ["Ge", "4i", 0.2978, 0, 0.3303]]}}, "notes_on_the_results": {"notes": ["The relaxed crystal is itself among the listed phases, one from Alexandria.", "No lower state came from starting with parallel or opposed spins."]}, "run_times": {"relaxation_and_ground_state": ["The learned potential PET-MAD, first guess at the structure, which DFT may not use (11 atoms): 12 s on 4 vCPUs (AMD EPYC).", "r²SCAN single point, 4 runs (11 atoms): from 14 s (192 k-points, light settings) to 17 s (60 k-points, spin-polarised) on 4 vCPUs (AMD EPYC), summing to 63 s.", "r²SCAN single point, 8 runs: from 7 s (11 atoms, 192 k-points, spin-polarised, light settings) to 34 s (22 atoms, 120 k-points, spin-polarised, light settings) on 16 vCPUs (AMD EPYC), summing to 2.7 min.", "r²SCAN relaxation (11 atoms, 240 k-points, 6 steps): 16 s on 16 vCPUs (AMD EPYC).", "r²SCAN single point with band energies (11 atoms, 288 k-points, bands at 348 k-points): 17 s on 16 vCPUs (AMD EPYC).", "r²SCAN single point with density of states (11 atoms, 135 k-points, 1,080-point k-mesh for the density of states): 14 s on 16 vCPUs (AMD EPYC).", "r²SCAN+SOC single point with density of states (11 atoms, 135 k-points, 1,080-point k-mesh for the density of states): 59 s on 16 vCPUs (AMD EPYC).", "Together these used 76 vCPU-minutes."]}}